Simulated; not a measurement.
{"formula": "LuNbO4", "space_group": "C2/c", "property": "point defect", "of": {"defect": "N on O's site", "site": ["O", "8f", 0.2499, 0.0324, 0.793]}, "method": {"name": "r²SCAN supercell at one k-point, searched from several starting structures in PBEsol, corrected for its size, and set against HSE06's band edges", "program": "VASP 6.6.1, with our DFT code for the band edges and the permittivity, and pydefect 0.10.1 for the correction", "known_error": "Twenty-four acceptors' levels were 0.26 eV from measured ones on average, and mostly too deep; formation energies were 0.5 eV off for Schottky and Frenkel pairs, nearly all in halides, and a like calculation of neutral oxygen vacancies was 0.8 eV off."}, "notes": ["No charge more positive than +3 was calculated, though it may reach one, so a level may be missing, and the formation energy too high. Only the nearest neighbours are listed, so longer bonds may be left out. In such a compound of Nb, HSE06's gap may be too wide as well as too narrow, and the levels' depths err with it. The edges' error also passes into the formation energies of charged states, and of those with a shallow or localised carrier.", "The remaining notes are on the crystal's structure and ground state.", "In a wide-gap oxide of Ti, V, Nb, Ta, Mo or W, the gap in r²SCAN is typically 0 to 15% below the measured edge of absorption, by our tests."], "caution": "Some of these results are doubtful; see the notes after them.", "values": {"host_band_gap_eV": 5.23, "stable_charges": null, "transition_levels": [{"charges": "+3/+2", "above_valence_band_eV": 1.16, "below_conduction_band_eV": 4.07}, {"charges": "+2/+1", "above_valence_band_eV": null, "below_conduction_band_eV": null}, {"charges": "+1/-1", "above_valence_band_eV": null, "below_conduction_band_eV": null}], "formation_energy_with_fermi_level_at_valence_band_top_eV": {"+3": -2.08, "+2": -0.92, "+1": null, "0": 2.73, "-1": 4.53}, "formation_energy_with_fermi_level_in_mid_gap_eV": 1.92, "growth_for_these_energies": {"favours_the_defect": "most", "chemical_potentials_from_elements_at_0_K_eV": {"N": -1.03, "O": -3.71}, "in_equilibrium_with": ["N₂ gas at 1000 K and 1 bar", "solid Lu₂O₃ from the Materials Project", "solid NbN from the Materials Project"]}, "unpaired_electrons": {"+3": 0, "+2": 1, "+1": 0, "-1": 0}, "capture_of_a_carrier": {"charge_before": 0, "captures": "electron", "zero_phonon_line_eV": 3.43, "relaxation_energy_eV": 1.1, "mean_phonon_energy_meV": 57, "huang_rhys_factor": 19.2, "classical_barrier_to_nonradiative_capture_eV": 1.23, "emission_peak_if_radiative_eV": 2.32, "emission_width_at_300_K_eV": 0.66}}, "structure": {"cell": {"a": 7.014, "b": 10.833, "c": 5.054, "beta": 132.17}, "sites": [["Lu", "4e", 0, 0.1282, 0.25], ["Nb", "4e", 0, 0.6097, 0.25], ["O", "8f", 0.1651, 0.2881, 0.6631], ["O", "8f", 0.2499, 0.0324, 0.793]], "relaxed_in": "r²SCAN", "starting_structure": "a calculated one from the Materials Project"}, "ground_state": {"method": "r²SCAN", "program": "our DFT code", "energy_above_hull_meV_per_atom": 0, "magnetic_order": "none"}, "notes_on_the_results": {"notes": ["Charges from +3 to −1 were calculated, in a supercell of 60 atoms whose images lie 9.7 Å apart. There, at one mean-value k-point, away from Γ, VASP relaxed 17 defect structures with PBEsol, and then, with r²SCAN, the best at each charge that the defect held. A relaxation stops, often at its first step in the second functional, once it is predicted to gain under 4 meV more in the first or 8 meV in the second, and that gain is counted. One that runs out of steps may have up to 50 meV left. The size correction (after Kumagai and Oba) uses a static permittivity of 14 to 30 by axis. Of two sites it is on the one that is lowest at a charge of −1, by 0.14 eV in PBEsol. Its other charges were started only there, and on another site its levels may differ.", "Aligned by the mean electrostatic potential, HSE06's valence-band top lies 0.73 eV below r²SCAN's, and its conduction-band bottom 0.45 eV above r²SCAN's, whose gap is 4.04 eV with the supercell's settings. Unless it is said below, a deep level stays put while those edges move, so its depth changes by that edge's shift.", "At a charge of −1, it has 2 Nb at 1.90 to 2.24 Å and 2 Lu at 2.28 to 2.34 Å, where O had 1 Nb at 1.92 Å and 2 Lu at 2.28 to 2.37 Å. At a charge of +2, with one unpaired electron and 63% of the atoms' spin on one N, it has 1 O at 1.38 Å, 1 Nb at 2.09 Å and 1 Lu at 2.31 Å, where O had 1 Nb at 1.92 Å and 2 Lu at 2.28 to 2.37 Å (of which 1 Lu is now 3.44 Å away), and lies 1.2 Å off the site. At a charge of +3, it has 1 O at 1.27 Å and 1 Lu at 2.40 Å, where O had 1 Nb at 1.92 Å and 2 Lu at 2.28 to 2.37 Å (of which 1 Lu is now 3.65 Å away and 1 Nb is now 2.13 Å away), and lies 1.4 Å off the site.", "At a charge of +1 it or the atoms near it can rearrange, but the best such structure that was found misses being stable by 0.11 eV where it comes nearest: it has 1 O at 1.50 Å, 1 Nb at 2.07 Å and 2 Lu at 2.35 to 2.43 Å, where O had 1 Nb at 1.92 Å and 2 Lu at 2.28 to 2.37 Å, and lies 0.3 Å off the site, and one O atom has moved 0.9 Å towards the defect's site.", "At a charge of 0 the defect can capture an electron from the conduction-band bottom, which frees 3.43 eV. The atoms then move, by 3.0 amu^½ Å in mass-weighted distance, and give 1.10 eV to phonons, so the emission peaks at 2.32 eV. Of that relaxation, 0.35 eV is the correction for the cell's size, mostly for the ions' polarisation beyond it. The motion and its forces are only those within the cell. By the forces that set off that motion, the phonons' mean energy is 57 meV, and so the Huang–Rhys factor is 19. That makes the band 0.59 eV wide at half its height in the cold, and 0.66 eV at 300 K. The two states' parabolas cross 1.2 eV up, which is the classical barrier to capture without light. Any error in HSE06's gap passes into these energies. This capture is at the level (0/−1), 1.80 eV above the valence-band top and 3.43 eV below the conduction-band bottom. That isn't among the levels above, since the state at a charge of 0 misses being stable by 0.02 eV where it comes nearest. In that state, with one unpaired electron and 58% of the atoms' spin on one N, it has 2 Nb at 1.98 to 2.38 Å and 2 Lu at 2.39 Å, where O had 2 Nb at 1.92 to 2.45 Å and 2 Lu at 2.28 to 2.37 Å. Stiff modes rule the phonons' mean energy, so the Huang–Rhys factor is a lower bound. The electron is taken from its band's edge, though by this method it first traps itself in this crystal, by 0.65 eV, which would lower the zero-phonon line by as much. In our tests in GaN, this method's emission peaks were 0.15 to 0.9 eV too low.", "The closed shell at a charge of +1 came out unstable beside a stable open one, from whose structure it wasn't started. So a lower form or spin of it may have been missed, and its energy and levels aren't settled.", "These numbers aren't settled, and are only for information. The charges that came out stable are +3, +2 and −1. With the Fermi level at the valence-band top, the formation energy came out at 1.01 eV at a charge of +1. Counted from the valence-band top, the runs put the level (+2/−1) at 1.82 eV.", "N₂ and O₂ are taken as no richer than at 1000 K and 1 bar, and all else is at 0 K. With the Fermi level less than 0.69 eV above the valence-band top, or less than 0.69 eV below the conduction-band bottom, its energy is below zero, so it would form until it had pushed the Fermi level back."]}, "run_times": {"this_property": ["Our DFT code, r²SCAN single point (12 atoms, 75 k-points): 7 s on 4 vCPUs (AMD EPYC).", "Our DFT code, HSE06 single point with band energies (12 atoms, 45 k-points, bands at 6 k-points): 54 s on 16 vCPUs (AMD EPYC).", "Our DFT code, r²SCAN single point with band energies (12 atoms, 128 k-points, bands at 4 k-points): 8 s on 4 vCPUs (AMD EPYC).", "Our DFT code, r²SCAN DFPT Γ-point phonons, permittivity and Born charges with their ground state (12 atoms, 75 k-points, further k-points of its own for the field's response): 22 s on 16 vCPUs (AMD EPYC).", "pydefect, finite-size charge corrections, 20 runs: 2 to 4 s each on 4 vCPUs, summing to 51 s.", "Its runs, timed or not, include those on the perfect crystal, and any on an element, but not those behind its hull of competing phases."]}}